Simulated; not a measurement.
{"formula": "SrAg2SiS4", "space_group": "I222", "property": "infrared spectrum", "method": {"name": "r²SCAN, from the harmonic vibrations at Γ and the Born charges", "program": "dft", "known_error": "In our tests of r²SCAN on 200 measured infrared and Raman lines of 41 crystals, half of the frequencies were within 1.6% and nine in ten within 7%, soft ones worst, but no intensity was compared with a measurement."}, "notes": ["By symmetry, the optical modes are 4A, seen in Raman spectra alone; and 5B1 + 6B2 + 6B3, seen in both Raman and infrared spectra.", "Only a few kinds of bond are examined in naming a mode's motion, so it may also stretch others.", "The lines are at their harmonic, transverse frequencies. Stability away from Γ wasn't calculated. Intensities are areas, averaged over directions and for a mole of the formula as it's written. A relative one has the largest as 100, and is null where symmetry forbids the line. Brackets give the direction of the field that is absorbed. Only the main shares of the kinetic energy are given.", "The remaining notes are on the crystal's structure and ground state.", "r²SCAN puts Cu's and Ag's filled d levels too high, so such a compound's gap is typically 0.6 to 1.1 eV too narrow, and can close."], "caution": "Some of these results are doubtful; see the notes after them.", "values": {"infrared_active_lines": 17, "strongest_line_cm-1": 505, "its_intensity_km_per_mol": 616, "total_intensity_km_per_mol": 2623, "highest_polar_longitudinal_frequency_cm-1": 537, "lines": [{"frequency_cm-1": 46, "symmetry": "A", "relative_intensity": null, "raman_active": true, "kinetic_energy": "Ag 100%"}, {"frequency_cm-1": 55, "symmetry": "B1 (∥ c)", "relative_intensity": 1, "raman_active": true, "kinetic_energy": "Ag 52%, Sr 26%, S 20%"}, {"frequency_cm-1": 57, "symmetry": "B3 (∥ a)", "relative_intensity": 0, "raman_active": true, "kinetic_energy": "Sr 48%, Ag 41%"}, {"frequency_cm-1": 60, "symmetry": "B2 (∥ b)", "relative_intensity": 0, "raman_active": true, "kinetic_energy": "Ag 40%, Sr 33%, S 25%"}, {"frequency_cm-1": 70, "symmetry": "B3 (∥ a)", "relative_intensity": 5, "raman_active": true, "kinetic_energy": "Ag 71%, Sr 18%"}, {"frequency_cm-1": 91, "symmetry": "B2 (∥ b)", "relative_intensity": 25, "raman_active": true, "kinetic_energy": "Ag 53%, Sr 22%, S 21%"}, {"frequency_cm-1": 104, "symmetry": "B2 (∥ b)", "relative_intensity": 14, "raman_active": true, "kinetic_energy": "Ag 41%, S 26%, Sr 24%"}, {"frequency_cm-1": 124, "symmetry": "B3 (∥ a)", "relative_intensity": 22, "raman_active": true, "kinetic_energy": "S 73%, Sr 15%"}, {"frequency_cm-1": 133, "symmetry": "B1 (∥ c)", "relative_intensity": 36, "raman_active": true, "kinetic_energy": "Sr 55%, S 37%"}, {"frequency_cm-1": 170, "symmetry": "B2 (∥ b)", "relative_intensity": 0, "raman_active": true, "kinetic_energy": "S 81%", "motion": "turns SiS₄ groups"}, {"frequency_cm-1": 183, "symmetry": "A", "relative_intensity": null, "raman_active": true, "kinetic_energy": "S 100%", "motion": "bends SiS₄ groups"}, {"frequency_cm-1": 196, "symmetry": "B3 (∥ a)", "relative_intensity": 3, "raman_active": true, "kinetic_energy": "S 55%, Ag 28%, Si 17%", "motion": "stretches Ag–S"}, {"frequency_cm-1": 233, "symmetry": "B1 (∥ c)", "relative_intensity": 0, "raman_active": true, "kinetic_energy": "S 97%", "motion": "turns SiS₄ groups"}, {"frequency_cm-1": 244, "symmetry": "A", "relative_intensity": null, "raman_active": true, "kinetic_energy": "S 100%", "motion": "bends SiS₄ groups"}, {"frequency_cm-1": 261, "symmetry": "B1 (∥ c)", "relative_intensity": 14, "raman_active": true, "kinetic_energy": "S 82%, Si 17%", "motion": "bends SiS₄ groups"}, {"frequency_cm-1": 284, "symmetry": "B3 (∥ a)", "relative_intensity": 21, "raman_active": true, "kinetic_energy": "S 85%", "motion": "bends SiS₄ groups"}, {"frequency_cm-1": 293, "symmetry": "B2 (∥ b)", "relative_intensity": 15, "raman_active": true, "kinetic_energy": "S 80%", "motion": "bends SiS₄ groups"}, {"frequency_cm-1": 392, "symmetry": "A", "relative_intensity": null, "raman_active": true, "kinetic_energy": "S 100%", "motion": "stretches Si–S symmetrically"}, {"frequency_cm-1": 494, "symmetry": "B1 (∥ c)", "relative_intensity": 87, "raman_active": true, "kinetic_energy": "Si 63%, S 37%", "motion": "stretches Si–S antisymmetrically"}, {"frequency_cm-1": 505, "symmetry": "B3 (∥ a)", "relative_intensity": 100, "raman_active": true, "kinetic_energy": "Si 60%, S 40%", "motion": "stretches Si–S antisymmetrically"}, {"frequency_cm-1": 512, "symmetry": "B2 (∥ b)", "relative_intensity": 82, "raman_active": true, "kinetic_energy": "Si 61%, S 39%", "motion": "stretches Si–S antisymmetrically"}]}, "structure": {"cell": {"a": 6.747, "b": 6.841, "c": 7.626}, "sites": [["Ag", "4i", 0, 0, 0.2966], ["Sr", "2b", 0.5, 0, 0], ["Si", "2d", 0, 0.5, 0], ["S", "8k", 0.1827, 0.3164, 0.8422]], "relaxed_in": "r²SCAN", "starting_structure": "a calculated one, made by putting other elements into a structure from the Materials Project or the Crystallography Open Database and relaxing it with the learned potential PET-OMat"}, "ground_state": {"method": "r²SCAN", "program": "dft", "energy_above_hull_meV_per_atom": 0, "magnetic_order": "none"}, "notes_on_the_results": {"notes": ["The second strongest line, at 494 cm⁻¹, is 87% as strong as the strongest, so a small error could make them change places.", "The Born charges, as means over directions and each element's atoms, are 1.06 for Ag, 2.69 for Sr, 2.87 for Si and −1.92 for S. A line's dipole needn't follow from the mean Born charges, since their principal values run from 0.63 to 1.41 for Ag and from −2.67 to −1.38 for S."]}, "run_times": {"this_property": ["r²SCAN DFPT Γ-point phonons, permittivity and Born charges with their ground state (8 atoms, 96 k-points, further k-points of its own for the field's response): 96 s on 4 vCPUs (Intel Xeon Platinum 8488C)."]}}